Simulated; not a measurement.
{"formula": "YPd4Au3", "space_group": "Pmma", "property": "optical response and colour of a metal", "method": {"name": "r²SCAN", "program": "dft", "known_error": "In our tests on 21 metals, its reflectance near 633 nm missed the measured one by 4 percentage points in the median, but by 19 to 28 in copper, TiN and AuAl₂, and in an earlier test by 38 in VN."}, "notes": ["The spectrum is that of independent particles, without local fields or spin–orbit coupling. The free electrons' damping isn't calculated, but taken as 0.1 eV. The transitions between bands are smeared by 0.1 eV, and their lifetimes, which would smooth peaks and dips, are left out.", "A reflectance is a flat surface's at normal incidence, and the colour is that of its mirror reflection in daylight. They and ε are means over polarisations. The film is free-standing and has that mean ε, and the sunlight is AM1.5G. The sphere is far smaller than the wavelength, and a value for a range is a mean over photon energy.", "r²SCAN puts the filled d bands of Au too high, so any transitions from them begin too low, in a true metal by some tenths of an eV.", "The lowest plasmon is taken as the first energy at which ε₁ rises through zero with an ε₂ under 2, or under 5 if that zero is sharp."], "values": {"unscreened_plasma_energy_of_free_electrons_eV": 4.41, "least_unscreened_plasma_energy_over_polarisations_eV": 3.12, "polarisation_of_plasmon_and_onset": "along a", "lowest_plasmon_eV": null, "interband_onset_eV": null, "reflectance_percent": {"450 nm": 49, "550 nm": 54, "633 nm": 57, "650 nm": 57}, "permittivity_at_633_nm": {"ε1": -4.1, "ε2": 18}, "interband_ε2": {"0.5 eV": 69, "0.75 eV": 39, "1 eV": 28, "1.25 eV": 25, "1.5 eV": 23, "2 eV": 17, "3 eV": 13, "5 eV": 5.9}, "plasmonic_quality_−ε1/ε2_at_633_nm": 0.23, "colour_CIELAB": {"L*": 78, "a*": 1, "b*": 4, "C*": 4}, "sunlight_absorbed_by_an_opaque_piece_percent": 40, "daylight_through_a_10_nm_film_percent": 27, "width_of_hyperbolic_range_eV": 0.0, "absorption_of_a_small_sphere_in_water_um2_per_um3": {"400 to 700 nm": 18, "700 to 1350 nm": 5.7}, "mean_interband_ε2_from_800_to_2500_nm": 33}, "structure": {"cell": {"a": 9.305, "b": 6.015, "c": 4.89}, "sites": [["Y", "2a", 0, 0, 0], ["Pd", "4h", 0, 0.2557, 0.5], ["Pd", "4k", 0.25, 0.2614, 0.1408], ["Au", "2b", 0, 0.5, 0], ["Au", "2e", 0.25, 0, 0.6053], ["Au", "2f", 0.25, 0.5, 0.6449]], "relaxed_in": "r²SCAN", "starting_structure": "a calculated one from the Alexandria database"}, "ground_state": {"method": "r²SCAN", "program": "dft", "energy_above_hull_meV_per_atom": 24, "magnetic_order": "none"}, "notes_on_the_results": {"notes": ["The free electrons' plasma energy is 4.41 eV (5.1 along a, 3.1 along b and 4.7 along c). The plasmon is given for light polarised along a, where the crystal conducts best. That polarisation's ε₁ first rises through zero at 8.85 eV, but with an ε₂ of 2.6 that is too damped to count as a plasmon. With such a loss a zero counts only if its width is under a fifth of its energy, and this one's width is 7.68 eV. That polarisation has no plasmon up to 24 eV.", "For light polarised along a, the ε₂ of the transitions between bands is already over 1 at 0.3 eV, the lowest energy that is looked at, so no onset is given.", "At 633 nm, by axis, ε is −6.2 + 16i along a, −5.7 + 22i along b and −0.26 + 16i along c. Depending on the polarisation, it reflects 59% along a, 60% along b and 50% along c, a contrast of 10 points.", "The absorption of a small sphere of it in water has no strong, clear peak between 0.5 and 5 eV, but rises to 71 μm² per μm³ by 5 eV. The sphere's plasmon needs ε₁ near −3.5 and a small ε₂.", "From 4.71 eV to 5.67 eV, ε₁ is negative for one polarisation and positive for another, and that is the widest of several such stretches. But to count as hyperbolic it has to be larger in size than ε₂ in both, and no such range is 0.05 eV wide. Within that stretch it comes nearest at 5.04 eV, where ε is −0.69 + 5.7i along a, 0.90 + 6.0i along b and −1.4 + 6.2i along c."]}, "run_times": {"this_property": ["r²SCAN single point with independent-particle optics (16 atoms, 240 k-points, 120-point k-mesh for the optics, 274 bands, k·p interpolation between the k-points): 2.5 min on 16 vCPUs (Intel Xeon)."]}}